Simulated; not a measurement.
{"formula": "NiHfCl6", "space_group": "P-31c", "property": "magnetic ground state among collinear orders", "method": {"name": "r²SCAN+U+rVV10 (U = 2.4 eV on Ni)", "program": "dft", "known_error": "On oxides and halides with a U in our tests, it told rightly whether a magnet has a net moment or is an antiferromagnet in 158 of 184, missed measured ordered moments by 0.3 μB on average, and gave an order to 10 of 11 that really have none. Its competing phases and elements may have used any of our builds. Put on one zero, their energies agreed within 0.13 meV per atom in nine of ten, but about one magnetic run in fifty ended in another state."}, "notes": ["The moments are spins alone, and a site's is that within a sphere whose radius is about 0.4 of its atom's shortest bond.", "The values with spin–orbit coupling rest on a further run, with no atom moved and the spins started along c. All the others leave it out.", "In our tests on five chlorides and bromides, the gap in r²SCAN with a U was up to 1.5 eV too narrow."], "caution": "Some of these results are doubtful; see the notes after them.", "values": {"magnetic_order": "antiferromagnetic", "kind_of_order_is_decided_in_this_method": true, "net_moment_μB_per_formula_unit": 0.0, "site_moments_μB": {"Ni": [1.68, -1.68], "Cl": [0.04, -0.04]}, "with_spin_orbit": {"sizes_of_spin_moments_μB": {"Ni": 1.67}}, "without_it_on_the_same_k_points": {"sizes_of_spin_moments_μB": {"Ni": 1.68}}, "list_of_orders": [{"order": "the ground state's order (spins opposed in all of the Ni–Ni pairs at 5.85 Å and none at 6.15 Å)", "energy_meV_per_magnetic_atom": -0.8}, {"order": "spins opposed in half of the Ni–Ni pairs at 5.85 Å and none at 6.15 Å", "energy_meV_per_magnetic_atom": -0.4}, {"order": "spins opposed in none of the Ni–Ni pairs at 5.85 Å and 2/3 at 6.15 Å", "energy_meV_per_magnetic_atom": -0.3}, {"order": "spins opposed in half of the Ni–Ni pairs at 5.85 Å and 2/3 at 6.15 Å", "energy_meV_per_magnetic_atom": -0.1}, {"order": "parallel spins", "energy_meV_per_magnetic_atom": 0}]}, "structure": {"cell": {"a": 6.155, "c": 11.708}, "sites": [["Ni", "2a", 0, 0, 0.25], ["Hf", "2c", "1/3", "2/3", 0.25], ["Cl", "12i", 0.0165, 0.3287, 0.131]], "relaxed_in": "r²SCAN+U+rVV10 (U = 2.4 eV on Ni)", "starting_structure": "a calculated one, made by putting other elements into a structure from the Materials Project or the Crystallography Open Database and relaxing it with the learned potential PET-OMat"}, "ground_state": {"method": "r²SCAN+U+rVV10", "program": "dft", "energy_above_hull_meV_per_atom": 0}, "notes_on_the_results": {"notes": ["By their coarse meshes of k-points, the list's energies can be several meV off.", "The lowest orders that were compared lie within 1 meV per magnetic atom of each other, so in this method the crystal would order only below about 10 K, if at all, unless other pairs of spins couple more strongly.", "Spins are opposed in all of the Ni–Ni pairs at 5.85 Å and in none at 6.15 Å. The spins form alternating (001) layers, 5.9 Å apart.", "This is the lowest state found from 12 collinear starts. The list's distances and energies, per Ni, are from rougher runs with fewer k-points, on the structure relaxed from parallel spins. With the full k-points, and relaxed only where that promised a gain, this state lies 0.8 meV per Ni below parallel spins. Relaxing this order promised next to no gain, so its structure is the one to which the parallel start relaxed. The list leaves out further states, from 0.0 up."]}}